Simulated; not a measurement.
{"formula": "Mg2Mo3O8", "space_group": "P6_3mc", "property": "point defect", "of": {"defect": "Dy on Mg's site", "site": ["Mg", "2b", "1/3", "2/3", 0.4355]}, "method": {"name": "HSE06 supercell at one k-point, with the atoms held where r²SCAN left them after a search in PBEsol, and corrected for its size, with the 4f electrons of Dy held in the core, as many as Dy³⁺ has", "program": "VASP 6.6.1, with our DFT code for the band gap and the permittivities, and pydefect 0.10.1 for the correction", "known_error": "This sort of defect wasn't checked systematically, but donors' levels deeper than 0.1 eV were 0.3 eV from measured ones on average, and anion vacancies' 0.5 eV; any level at which the 4f shell of Dy gains or loses an electron is missing, and so is any charge that needs one."}, "notes": ["Charges from +1 to −1 were calculated, in a supercell of 78 atoms whose images lie 9.9 Å apart. There, at one mean-value k-point, away from Γ, VASP relaxed nine defect structures with PBEsol, and then, with r²SCAN, the best at each charge that the defect held. A relaxation stops, often at its first step in the second functional, once it is predicted to gain under 4 meV more in the first or 8 meV in the second, and that gain is counted. One that runs out of steps may have up to 50 meV left. The size correction (after Kumagai and Oba) uses a static permittivity of 6.8 to 13.8 by axis. Of two sites it is on the one that is lowest at a charge of +1, by 0.12 eV in PBEsol. Its other charges were started only there, and on another site its levels may differ.", "Only the nearest neighbours are listed, so longer bonds may be left out.", "In such a compound of Mo, HSE06's gap may be too wide as well as too narrow, and the levels' depths err with it.", "The remaining notes are on the crystal's structure and ground state.", "The gap in r²SCAN is typically 20 to 30% too narrow, by our tests."], "caution": "Some of these results are doubtful; see the notes after them.", "structure": {"cell": {"a": 5.754, "c": 9.923}, "sites": [["Mg", "2b", "1/3", "2/3", 0], ["Mg", "2b", "1/3", "2/3", 0.4355], ["Mo", "6c", 0.1455, 0.8545, 0.6968], ["O", "2a", 0, 0, 0.0543], ["O", "2b", "1/3", "2/3", 0.8024], ["O", "6c", 0.1674, 0.8326, 0.3138], ["O", "6c", 0.4875, 0.5125, 0.5806]], "relaxed_in": "r²SCAN", "starting_structure": "a measured one from the Crystallography Open Database"}, "values": {"host_band_gap_eV": 2.98, "stable_charges": [1, 0], "further_charges_may_be_stable": true, "transition_levels": [{"charges": "+1/0", "above_valence_band_eV": 2.47, "below_conduction_band_eV": 0.52}]}, "ground_state": {"method": "r²SCAN", "program": "our DFT code", "energy_above_hull_meV_per_atom": 0, "magnetic_order": "none"}, "notes_on_the_results": {"notes": ["VASP then ran HSE06 on two of the defect's structures and on the perfect cell, with the atoms held. Those are the states that were stable in r²SCAN or might become so, and the hybrid hasn't tested any other charge. The valence-band top is the perfect cell's highest level, moved by r²SCAN's step from its k-point to the true top, and the gap of 3.0 eV is HSE06's by our DFT code.", "As the Fermi level rises through the gap, the defect's charge goes from +1 to 0. (+1/0) lies 2.47 eV above the valence-band top and 0.52 eV below the conduction-band bottom. No negative state was found to be stable in the gap (but no starting structure put a second electron into the first one's distortion).", "Counting from the valence-band top, the study from r²SCAN's energies, in the same gap, has (+1/0) at 2.21 eV. That study's energy at a charge of 0 isn't plain r²SCAN's, whose self-interaction tends to spread a carrier. The trapped electron's energy is taken from its orbital, as calculated in the same structure without that carrier. Not all of that study's levels are settled.", "At a charge of +1, it has 6 O at 2.15 to 2.23 Å, where Mg had 6 O at 2.05 to 2.11 Å. At a charge of 0, with one unpaired electron and 68% of the atoms' spin on one Mo, it has 6 O at 2.10 to 2.26 Å, where Mg had 6 O at 2.05 to 2.11 Å.", "At a charge of 0, HSE06 leaves a force of 1.0 eV/Å, net of any in the perfect cell, on an atom, so that state might gain up to some tenths of an eV by relaxing. With self-interaction taken out, the study in r²SCAN traps an electron 0.77 eV from the conduction-band bottom, at a charge of 0. Methods can differ by half an eV or more on such a carrier, even on one structure.", "The 4f electrons of Dy are held in the core, so any band edge, level or trapping that they would bring is left out. At a charge of −1 the extra electrons spread widely from each of the search's usual starting structures that settled in PBEsol, whose conduction band lies too low. So four distorted starting structures were relaxed again at a k-point where that band lies 0.07 eV higher. None gave a settled structure with those electrons localised in the gap. A DX centre isn't ruled out."]}, "run_times": {"this_property": ["Our DFT code, r²SCAN single point (26 atoms, 48 k-points): 14 s on 4 vCPUs (Intel Xeon).", "Our DFT code, HSE06 single point with band energies (26 atoms, 48 k-points, bands at 1 k-point): 59 s on 16 vCPUs (AMD EPYC).", "Our DFT code, r²SCAN single point with band energies (26 atoms, 75 k-points, bands at 4 k-points): 21 s on 4 vCPUs (Intel Xeon).", "Our DFT code, r²SCAN DFPT Γ-point phonons, permittivity and Born charges with their ground state (26 atoms, 75 k-points, further k-points of its own for the field's response): 3.0 min on 16 vCPUs (Intel Xeon).", "pydefect, finite-size charge corrections, 17 runs: 2 to 4 s each on 4 vCPUs, summing to 52 s.", "Its runs, timed or not, include those on the perfect crystal, and the semilocal search for the defect's structures."]}}